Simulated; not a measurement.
{"formula": "KCuAl2Cl8", "space_group": "R-3", "property": "spin–orbit splittings at the band edges", "method": {"name": "r²SCAN with spin–orbit coupling", "program": "dft", "known_error": "In our tests on 11 semiconductors with no atom heavier than tellurium, r²SCAN's split-off energies were typically 5% under the measured ones (in Carrier and Wei, arXiv:cond-mat/0403409), while its gaps are usually too narrow, and its spin splittings have had only one test against measurement (Sakano et al., arXiv:1205.3005)."}, "notes": ["The bands, and so the gap, were made self-consistent with spin–orbit coupling, with no atom moved.", "The crystal has an inversion, which with time reversal keeps every level twofold, so no band's spins are split.", "Coordinates of k are in the reciprocal axes of the conventional cell.", "The remaining notes are on the crystal's structure and ground state.", "r²SCAN binds monovalent Cu in halides too weakly against divalent Cu and the metal, by 0.3 to 0.5 eV for each Cu atom in our tests against measurement. So it makes the real CuCl, CuBr and CuI unstable, and halides with less Cu too stable.", "r²SCAN+rVV10 puts Cu's and Ag's filled d levels too high, so such a compound's gap is typically 1 to 2 eV too narrow, and can close."], "values": {"r²SCAN_gap_without_the_coupling_eV": 2.99, "r²SCAN_gap_with_the_coupling_eV": 2.96, "valence_top_at": "zone-boundary point k = (0.5, 0, 0.5)", "conduction_bottom_at": "Γ", "valence_spin_splitting_meV": 0, "valence_spin_splitting_coefficient_α_eV_Å": 0, "conduction_spin_splitting_meV": 0, "conduction_spin_splitting_coefficient_α_eV_Å": 0}, "structure": {"cell": {"a": 6.147, "c": 26.353}, "sites": [["K", "3a", 0, 0, 0], ["Cu", "3b", 0, 0, 0.5], ["Al", "6c", 0, 0, 0.2472], ["Cl", "6c", 0, 0, 0.3285], ["Cl", "18f", -0.0003, 0.3321, 0.8897]], "relaxed_in": "r²SCAN+rVV10", "starting_structure": "a calculated one from the Alexandria database"}, "ground_state": {"method": "r²SCAN+rVV10", "program": "dft", "energy_above_hull_meV_per_atom": 37, "magnetic_order": "none"}, "notes_on_the_results": {"notes": ["Without the coupling, neither edge is a threefold level that lies clear of the other bands, so no split-off energy is given."]}, "run_times": {"this_property": ["r²SCAN single point, 2 runs (12 atoms): 8 s (32 k-points) and 14 s (196 k-points) on 4 vCPUs (Intel Xeon).", "r²SCAN single point with band energies, 2 runs (12 atoms, 32 k-points): 14 s (bands at 25 k-points) and 16 s (bands at 51 k-points) on 4 vCPUs (Intel Xeon).", "r²SCAN+SOC single point with band energies (12 atoms, 32 k-points, with a search for the band edges over many further k-points): 8 s on 16 vCPUs (Intel Xeon).", "Together these used 5.6 vCPU-minutes."]}}